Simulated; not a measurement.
{"property": "hyperfine couplings of a paramagnetic defect, as ESR and ENDOR would see them", "host": "zinc-blende GaAs", "formula": "GaAs", "defect": "Be on a site of Ga next to Ga on a site of As", "symbol": "Be_Ga–Ga_As", "charge": 0, "spin_S": "1/2", "method": "Every coupling is calculated by DFT, and not measured, in the plane-wave PAW program VASP 6.6.1 (a patched build), with the tensors as in Szász, Hornos, Marsman and Gali (Phys. Rev. B 88, 075202). Each is under its method's name: the screened hybrid HSE06; DD-PBE0, an unscreened hybrid with a share of 1/ε∞ = 0.086 of exact exchange (with ε∞ from r²SCAN in our DFT code); the meta-GGA r²SCAN; or the GGA PBEsol. With less exact exchange a trapped carrier tends to spread further. The cell has 216 sites, on r²SCAN's lattice from our DFT code, with one mean-value k-point, a cutoff of 400 eV and the PAW files As_GW, Be_sv and Ga_GW. The starting structure and the spin came from an earlier search over sites, shapes and spins, in r²SCAN and HSE06 in our DFT code. HSE06 relaxed it at that spin, aiming at forces under 0.05 eV/Å. Each method was then made self-consistent at that one structure and spin, from HSE06's orbitals. To show the one k-point's error, which is probably smaller in the hybrids, PBEsol was also run on a 2×2×2 Monkhorst–Pack mesh. It leaves out the frozen core's polarisation at As and Ga. No quadrupole coupling is given for Ga, as the field gradient there depends too much on the PAW file or on spin–orbit coupling. The calculation is scalar-relativistic, with no spin–orbit coupling, and so has no g shift and no orbital term. It has no vibrations either. Nuclear spins, moments and abundances are from EasySpin's table, after Stone (IAEA INDC(NDS)-0658 and 0650).", "lab_check": "For nuclei other than transition-metal guests' own, the method passed its check against 73 measured couplings of 45 centres: HSE06's median error in a coupling's size was 7%, with 65 within 30%. DD-PBE0's was 7%, r²SCAN's 10% and PBEsol's 19%. HSE06's median error in 16 measured quadrupole couplings' sizes was 8%, and 58 of 71 centres had the point group of their source's model. Signs weren't checked, and many of the measured values were read from abstracts or from others' tables. Another 8 measured centres have no finished calculation.", "known_error": "In tests in HSE06 on a few centres, the largest coupling of the atom with the most spin changed by up to 7% in a cell twice as large (5 centres, in SiC, AlN, Si₃N₄ and HfO₂), by up to 3% with a higher cutoff and finer grids (9 centres), and by under 1% when relaxed further (10). In the first two of those tests, weaker couplings changed by up to 11% and 6%. All of those were at the Γ point. For five more centres in smaller cells of InGaZnO₄, In₂O₃ and ZnO, three of them at a mean-value point, the higher cutoff and finer grids changed none by over 4%. In narrower gaps the spin reaches further, and the errors are larger: for Se⁺ in Si, in PBEsol, 512 sites on a mesh changed the nearest Si's coupling by about 20%, and a weaker one by over a factor of two. Each PAW file was tested on a few small radicals or free ions, against all-electron X2C in PySCF in the same functional, with the coupling's operator by our own code. Each isotope below has VASP's error in a for the worst test with s-like spin, and for the worst with pure p or d spin, whose a comes from polarisation alone, where there was such a test. Those errors are percentages of the all-electron HSE06 value, and a positive one lies on the side away from zero. With p or d spin, much of r²SCAN's and PBEsol's difference from HSE06 in a is this error in the core's treatment, so b and the atoms' spins compare the functionals more fairly. The field gradients weren't tested in that way. Quadrupole couplings of B, Zn, Ga, Ge and In may be somewhat off. Searching 61 defects again, with three times the random moves, found a lower state at 7 of their 183 stable charges (4%).", "definitions": "Couplings are for H = S·A·I, with the state's whole spin S, and include the sign of the isotope's magnetic moment. The isotropic part a is the contact term. The axial part b is half of the dipolar principal value of largest size, so an axial tensor has a + 2b along its axis and a − b across it. At g = 2, 28.0 MHz splits a line by 1 mT. Vzz is the electric field gradient's principal value of largest size, and η is |Vxx − Vyy|/|Vzz|. In the methods other than HSE06, b and Vzz are from the principal values whose axes lie nearest to HSE06's. An atom's spin is the net spin, in electrons, of all the space that is nearer to it than to any other atom, so a vacancy's is shared among its neighbours. The parts by angular momentum are those within its PAW sphere, which misses much of a diffuse orbital and can take in some of a neighbour's. Places are in Å from the defect's middle. They and the axes are in the Cartesian frame of the primitive cell below. A small v is a vacancy.", "notes": ["In HSE06 15% of the net spin lies on the half of the cell's atoms that are furthest from the defect and from its main spins, so its couplings probably depend on the cell's size.", "In PBEsol the largest coupling of the atom with the most spin differs between the one k-point and the mesh by 24% of the larger, so the other methods' values may be rough too.", "The quadrupole coupling of Be may be somewhat too large, through its PAW file.", "In r²SCAN the a of Be is a little rough. "], "structure_in_HSE06": {"in_words": "One Ga lies on a 4-fold site of As, with 3 Ga at 2.39 to 2.50 Å. One Be lies 0.52 Å from a 4-fold site of Ga, with 3 As at 2.21 Å. Those two atoms are 3.23 Å apart.", "atoms_as_element_x_y_z_spin": ["Ga 0.95 0.91 0.94 0.24", "Be -0.95 -0.91 -0.94 0.00", "As -1.98 0.74 -1.98 0.00", "As -1.97 -1.95 0.72 0.01", "As 0.72 -1.95 -1.97 0.01", "Ga 2.18 -0.71 2.19 0.00", "Ga 2.15 2.30 -0.74 0.13", "Ga -0.74 2.30 2.17 0.13"]}, "spin_on_all_atoms_by_element": {"HSE06": {"As": 0.4, "Be": 0.0, "Ga": 0.6}, "DD-PBE0": {"As": 0.45, "Be": 0.0, "Ga": 0.55}, "r²SCAN": {"As": 0.44, "Be": 0.0, "Ga": 0.55}, "PBEsol": {"As": 0.49, "Be": 0.0, "Ga": 0.51}, "PBEsol on the mesh": {"As": 0.49, "Be": 0.01, "Ga": 0.5}}, "isotopes": {"⁶⁹Ga": {"I": "3/2", "γ/2π_MHz/T": 10.248, "Q_barn": 0.171, "natural_abundance_percent": 60.108, "tests_on_radicals": {"with s-like spin": {"all_electron_a_in_HSE06_MHz": 1783, "VASP's_error_percent": {"HSE06": 1, "r²SCAN": -4, "PBEsol": 1}}, "with pure p spin": {"all_electron_a_in_HSE06_MHz": -310, "VASP's_error_percent": {"HSE06": 6, "r²SCAN": 39, "PBEsol": 2}}, "VASP's_error_in_b_in_HSE06_percent": 3}}, "⁹Be": {"I": "3/2", "γ/2π_MHz/T": -5.983, "Q_barn": 0.0529, "natural_abundance_percent": 100.0, "tests_on_radicals": {"with s-like spin": {"all_electron_a_in_HSE06_MHz": -180, "VASP's_error_percent": {"HSE06": 0, "r²SCAN": -8, "PBEsol": 1}}, "VASP's_error_in_b_in_HSE06_percent": -4}}, "⁷⁵As": {"I": "3/2", "γ/2π_MHz/T": 7.315, "Q_barn": 0.314, "natural_abundance_percent": 100.0, "tests_on_radicals": {"with s-like spin": {"all_electron_a_in_HSE06_MHz": 1127, "VASP's_error_percent": {"HSE06": 2, "r²SCAN": -3, "PBEsol": 3}}, "with pure p spin": {"all_electron_a_in_HSE06_MHz": -25.0, "VASP's_error_percent": {"HSE06": 43, "r²SCAN": 218, "PBEsol": -30}}, "VASP's_error_in_b_in_HSE06_percent": 1}}}, "about_the_shells": "No symmetry was imposed on the runs. The approximate point group has those of the crystal's operations that keep the nearby atoms within 0.07 Å (0.2 Å in a flexible network, if its bonds match), and the main spins and their couplings within 15%, in HSE06 or on a mesh if one was run. Spins and tensors are averaged over it, since the supercell and its k-point often have less symmetry than the defect. Where they split like nuclei by more than that, the group found is too low. A shell is the nuclei of one element that lie about as far from the defect's middle and whose principal values match within about 5% of the largest, by symmetry or by chance. Its values are their mean, and its place, neighbours and axis are those of one of them. Only the defect's own atoms, those with the most spin and the most strongly coupled are given, and none that lies nearly as close to the defect's image in the next cell. The values are for one frozen structure, whose spin can be gathered on fewer atoms than ESR finds. A real centre that hops or tunnels between like distortions shows their average, and one on another of the host's sites may differ.", "approximate_point_group": "Cs", "shells": [{"nucleus": "⁶⁹Ga", "count": 1, "role": "the defect's own and the one with the most spin in HSE06", "place_Å": "0.95 0.91 0.94", "neighbours": "3 Ga at 2.39 to 2.50 Å", "spin_on_each_atom": {"HSE06": 0.238, "DD-PBE0": 0.208, "r²SCAN": 0.215, "PBEsol": 0.179, "PBEsol on the mesh": 0.175}, "spin_in_its_sphere_in_HSE06": {"s": -0.004, "p": 0.208, "d": 0.011}, "isotropic_a_MHz": {"HSE06": -137, "DD-PBE0": -86.7, "r²SCAN": -163, "PBEsol": -32.5, "PBEsol on the mesh": -34.4}, "axial_b_MHz": {"HSE06": 84.7, "DD-PBE0": 72.5, "r²SCAN": 79.7, "PBEsol": 60.5, "PBEsol on the mesh": 49.3}, "principal_values_in_HSE06_MHz": [-229, -215, 32.5], "axis_of_b_in_HSE06": "-0.71 0.00 0.71"}, {"nucleus": "⁹Be", "count": 1, "role": "the defect's own", "place_Å": "-0.95 -0.91 -0.94", "from_the_nearest_atom_with_the_most_spin_Å": 3.23, "neighbours": "3 As at 2.21 Å", "spin_on_each_atom": {"HSE06": 0.002, "DD-PBE0": 0.003, "r²SCAN": 0.002, "PBEsol": 0.004, "PBEsol on the mesh": 0.005}, "spin_in_its_sphere_in_HSE06": {"p": 0.001}, "isotropic_a_MHz": {"HSE06": 0.23, "DD-PBE0": 0.2, "r²SCAN": 0.21, "PBEsol": 0.15, "PBEsol on the mesh": 0.14}, "axial_b_MHz": {"HSE06": 0.08, "DD-PBE0": 0.08, "r²SCAN": 0.08, "PBEsol": 0.07, "PBEsol on the mesh": 0.05}, "principal_values_in_HSE06_MHz": [0.39, 0.2, 0.1], "axis_of_b_in_HSE06": "-0.51 0.70 -0.51", "quadrupole_coupling_eQVzz/h_MHz": {"HSE06": 1.62, "DD-PBE0": 1.56, "r²SCAN": 1.55, "PBEsol": 1.48, "PBEsol on the mesh": 1.5}, "η_in_HSE06": 0.0}, {"nucleus": "⁶⁹Ga", "count": 2, "place_Å": "2.15 2.30 -0.74", "from_the_nearest_atom_with_the_most_spin_Å": 2.49, "neighbours": "3 As at 2.42 to 2.47 Å and 1 Ga at 2.49 Å", "spin_on_each_atom": {"HSE06": 0.133, "DD-PBE0": 0.114, "r²SCAN": 0.118, "PBEsol": 0.098, "PBEsol on the mesh": 0.089}, "spin_in_its_sphere_in_HSE06": {"s": 0.013, "p": 0.103, "d": 0.011}, "isotropic_a_MHz": {"HSE06": 181, "DD-PBE0": 164, "r²SCAN": 151, "PBEsol": 161, "PBEsol on the mesh": 138}, "axial_b_MHz": {"HSE06": 44.2, "DD-PBE0": 37.1, "r²SCAN": 40.8, "PBEsol": 30.6, "PBEsol on the mesh": 27.6}, "principal_values_in_HSE06_MHz": [269, 138, 135], "axis_of_b_in_HSE06": "-0.58 -0.55 0.60"}, {"nucleus": "⁷⁵As", "count": 2, "place_Å": "3.59 0.80 -2.06", "from_the_nearest_atom_with_the_most_spin_Å": 4.0, "neighbours": "4 Ga at 2.46 to 2.47 Å", "spin_on_each_atom": {"HSE06": 0.065, "DD-PBE0": 0.062, "r²SCAN": 0.063, "PBEsol": 0.058, "PBEsol on the mesh": 0.048}, "spin_in_its_sphere_in_HSE06": {"s": 0.002, "p": 0.036, "d": 0.001}, "isotropic_a_MHz": {"HSE06": 34.6, "DD-PBE0": 27.6, "r²SCAN": 41.2, "PBEsol": 28.4, "PBEsol on the mesh": 26.3}, "axial_b_MHz": {"HSE06": 25.0, "DD-PBE0": 23.9, "r²SCAN": 24.8, "PBEsol": 22.2, "PBEsol on the mesh": 17.2}, "principal_values_in_HSE06_MHz": [84.6, 10.8, 8.4], "axis_of_b_in_HSE06": "-0.68 0.22 0.70", "quadrupole_coupling_eQVzz/h_MHz": {"HSE06": 20.5, "DD-PBE0": 18.0, "r²SCAN": 18.2, "PBEsol": 15.4, "PBEsol on the mesh": 14.1}, "η_in_HSE06": 0.84}, {"nucleus": "⁶⁹Ga", "count": 1, "caution": "Some of these results are doubtful; see the notes after them.", "place_Å": "2.18 -0.71 2.19", "from_the_nearest_atom_with_the_most_spin_Å": 2.39, "neighbours": "1 Ga at 2.39 Å and 3 As at 2.44 to 2.49 Å", "spin_on_each_atom": {"HSE06": -0.003, "DD-PBE0": 0.0, "r²SCAN": -0.002, "PBEsol": 0.003, "PBEsol on the mesh": 0.015}, "spin_in_its_sphere_in_HSE06": {"s": -0.005, "p": -0.007, "d": 0.005}, "isotropic_a_MHz": {"HSE06": -77.5, "DD-PBE0": -58.3, "r²SCAN": -53.9, "PBEsol": -43.4, "PBEsol on the mesh": -15.5}, "axial_b_MHz": {"HSE06": -1.46, "DD-PBE0": -0.93, "r²SCAN": -1.4, "PBEsol": -0.71, "PBEsol on the mesh": 4.13}, "principal_values_in_HSE06_MHz": [-80.4, -76.3, -75.7], "axis_of_b_in_HSE06": "0.60 -0.53 0.60", "notes_on_the_results": {"caution": ["Between the one k-point and the mesh, PBEsol differs by over a third in this shell's largest hyperfine coupling, so every method is rough there."]}}, {"nucleus": "⁷⁵As", "count": 2, "place_Å": "0.77 3.63 3.59", "from_the_nearest_atom_with_the_most_spin_Å": 3.8, "neighbours": "4 Ga at 2.46 to 2.47 Å", "spin_on_each_atom": {"HSE06": 0.028, "DD-PBE0": 0.027, "r²SCAN": 0.027, "PBEsol": 0.026, "PBEsol on the mesh": 0.023}, "spin_in_its_sphere_in_HSE06": {"s": 0.001, "p": 0.015, "d": 0.001}, "isotropic_a_MHz": {"HSE06": 18.4, "DD-PBE0": 16.5, "r²SCAN": 23.3, "PBEsol": 17.6, "PBEsol on the mesh": 15.4}, "axial_b_MHz": {"HSE06": 11.3, "DD-PBE0": 10.8, "r²SCAN": 11.0, "PBEsol": 10.0, "PBEsol on the mesh": 8.16}, "principal_values_in_HSE06_MHz": [40.9, 8.35, 6.04], "axis_of_b_in_HSE06": "-0.03 0.58 0.81", "quadrupole_coupling_eQVzz/h_MHz": {"HSE06": 21.8, "DD-PBE0": 21.0, "r²SCAN": 20.7, "PBEsol": 20.1, "PBEsol on the mesh": 18.2}, "η_in_HSE06": 0.48}, {"nucleus": "⁶⁹Ga", "count": 2, "place_Å": "-3.48 2.22 5.02", "from_the_nearest_atom_with_the_most_spin_Å": 6.16, "neighbours": "4 As at 2.45 to 2.47 Å", "spin_on_each_atom": {"HSE06": 0.018, "DD-PBE0": 0.017, "r²SCAN": 0.017, "PBEsol": 0.017, "PBEsol on the mesh": 0.015}, "spin_in_its_sphere_in_HSE06": {"s": 0.001, "p": 0.013, "d": 0.004}, "isotropic_a_MHz": {"HSE06": 14.2, "DD-PBE0": 13.9, "r²SCAN": 15.6, "PBEsol": 17.1, "PBEsol on the mesh": 20.9}, "axial_b_MHz": {"HSE06": 6.18, "DD-PBE0": 5.88, "r²SCAN": 6.26, "PBEsol": 5.4, "PBEsol on the mesh": 4.53}, "principal_values_in_HSE06_MHz": [26.6, 8.42, 7.63], "axis_of_b_in_HSE06": "-0.58 0.55 0.60"}, {"nucleus": "⁷⁵As", "count": 2, "caution": "Some of these results are doubtful; see the notes after them.", "place_Å": "6.44 0.80 -4.89", "from_the_nearest_atom_with_the_most_spin_Å": 8.01, "neighbours": "4 Ga at 2.45 to 2.46 Å", "spin_on_each_atom": {"HSE06": 0.021, "DD-PBE0": 0.022, "r²SCAN": 0.023, "PBEsol": 0.023, "PBEsol on the mesh": 0.016}, "spin_in_its_sphere_in_HSE06": {"s": 0.001, "p": 0.013}, "isotropic_a_MHz": {"HSE06": 8.78, "DD-PBE0": 6.52, "r²SCAN": 12.2, "PBEsol": 7.33, "PBEsol on the mesh": 9.98}, "axial_b_MHz": {"HSE06": 8.53, "DD-PBE0": 9.16, "r²SCAN": 9.26, "PBEsol": 9.45, "PBEsol on the mesh": 5.87}, "principal_values_in_HSE06_MHz": [25.8, 0.46, 0.05], "axis_of_b_in_HSE06": "-0.68 0.21 0.70", "quadrupole_coupling_eQVzz/h_MHz": {"HSE06": -7.41, "DD-PBE0": -8.18, "r²SCAN": -7.71, "PBEsol": -8.77, "PBEsol on the mesh": -2.43}, "η_in_HSE06": 0.53, "notes_on_the_results": {"caution": ["Between the one k-point and the mesh, PBEsol differs by over a third in this shell's quadrupole coupling, so every method is rough there."]}}], "agreement_between_methods": {"about": "Each is against HSE06. The overlap is 1 − Σ|s − s′|/Σ(|s| + |s′|) over all atoms, and is 1 where their spins are the same. The counts and the mean are over the shells above that have a principal value of 5 MHz or more in HSE06, and the mean is of the changes' sizes, in the principal value whose axis lies nearest to that of HSE06's largest.", "DD-PBE0": {"overlap_of_the_atoms'_spins": 0.93, "shells_with_the_same_sign_of_a": "7 of 7", "same_strongest_shell": true, "mean_change_in_the_largest_principal_value_percent": 13}, "r²SCAN": {"overlap_of_the_atoms'_spins": 0.94, "shells_with_the_same_sign_of_a": "7 of 7", "same_strongest_shell": false, "mean_change_in_the_largest_principal_value_percent": 14}, "PBEsol": {"overlap_of_the_atoms'_spins": 0.85, "shells_with_the_same_sign_of_a": "7 of 7", "same_strongest_shell": true, "mean_change_in_the_largest_principal_value_percent": 21}}, "host_crystal": {"space_group": "F-43m", "primitive_cell_Å": ["2.8340 -2.8341 0.0000", "-2.8340 0.0000 -2.8340", "2.8340 2.8341 0.0000"], "supercell_matrix": [[3, 6, 3], [3, 0, 3], [3, 0, -3]], "nearest_image_Å": 17}, "run_times": ["a rough start in PBEsol or PBEsol+U, an HSE06 relaxation, and the couplings in HSE06 and then in the three other methods, and in PBEsol on a mesh, in VASP (216 atoms): 22,862 s on 32 vCPUs (AMD EPYC)."]}